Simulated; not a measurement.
{"formula": "Rh2VSn", "space_group": "I4/mmm", "property": "shifts of the vibrations at Γ with pressure", "method": {"name": "harmonic modes at Γ, from force constants by displacements in r²SCAN, in cells with 2% less and more volume, with the shape and atoms relaxed, in the same magnetic order", "program": "The DFT code, with our own scripts for the modes and their slopes", "known_error": "In our only test on a metal, Sb, the slope was nearly twice the measured one, while in 14 insulators without moments, half of 62 measured slopes, all under 10 cm⁻¹ per GPa, were met within 0.4."}, "notes": ["A Grüneisen parameter is −d ln ν/d ln V, and a slope is that times the frequency over the bulk modulus, both at zero pressure and 0 K.", "In our tests, two codes' Grüneisen parameters differed by up to 0.15 for lines above 170 cm⁻¹, and mostly by up to 0.4 for those from 90 to 150, and none under 90 was compared. For a line near 90 cm⁻¹ that pressure softens fast, they were −5.9 and −4.4.", "In our tests on 20 non-magnetic metals in r²SCAN, 1.5 times the k-points along each axis changed the highest line's Grüneisen parameter by 3% or less in 18, and by 10 and 14% in the other two.", "The k-points can move a metal's low modes far: in our tests a denser mesh raised one by half in one metal, and made a large imaginary one real in another.", "The values leave out spin–orbit coupling.", "The remaining notes are on the crystal's structure and ground state.", "r²SCAN can give a metal moments that are too large, or that the real one lacks, and can choose the wrong order."], "caution": "Some of these results are doubtful; see the notes after them.", "structure": {"cell": {"a": 4.121, "c": 7.176}, "sites": [["Rh", "4d", 0, 0.5, 0.25], ["V", "2a", 0, 0, 0], ["Sn", "2b", 0, 0, 0.5]], "relaxed_in": "r²SCAN", "starting_structure": "a measured one from the Crystallography Open Database"}, "values": {"highest_mode_slope_cm-1_per_GPa": 2.2, "highest_mode_gruneisen_parameter": 1.86, "least_gruneisen_parameter_of_modes_from_50_cm-1": 1.8, "modes": [{"frequency_cm-1": 130, "symmetry": "B1g", "allowed_in": "Raman", "gruneisen_parameter": 2.8, "slope_cm-1_per_GPa": 1.9, "kinetic_energy_and_motion": "Rh 100%"}, {"frequency_cm-1": 160, "symmetry": "Eu", "allowed_in": "infrared", "gruneisen_parameter": 1.8, "slope_cm-1_per_GPa": 1.5, "kinetic_energy_and_motion": "Rh 45%, Sn 42%"}, {"frequency_cm-1": 172, "symmetry": "A2u", "allowed_in": "infrared", "gruneisen_parameter": 1.84, "slope_cm-1_per_GPa": 1.7, "kinetic_energy_and_motion": "V 68%, Sn 32%"}, {"frequency_cm-1": 201, "symmetry": "Eg", "allowed_in": "Raman", "gruneisen_parameter": 2.46, "slope_cm-1_per_GPa": 2.6, "kinetic_energy_and_motion": "Rh 100%"}, {"frequency_cm-1": 207, "symmetry": "A2u", "allowed_in": "infrared", "gruneisen_parameter": 2.41, "slope_cm-1_per_GPa": 2.6, "kinetic_energy_and_motion": "Rh 45%, Sn 37%, V 18%"}, {"frequency_cm-1": 228, "symmetry": "Eu", "allowed_in": "infrared", "gruneisen_parameter": 1.86, "slope_cm-1_per_GPa": 2.2, "kinetic_energy_and_motion": "V 73%, Sn 26%"}], "bulk_modulus_GPa": 190, "percent_change_of_axes_for_1_percent_of_volume": {"a": 0.43, "c": 0.14}}, "ground_state": {"method": "r²SCAN", "program": "dft", "energy_above_hull_meV_per_atom": 0, "magnetic_order": "antiferromagnetic"}, "notes_on_the_results": {"notes": ["If it's really a metal, free electrons largely hide the infrared lines.", "A separate calculation of its harmonic spectrum, by frozen waves, found no imaginary mode at its own wavevectors.", "The remaining notes are on the crystal's structure and ground state.", "Learned potentials relaxed some other structures of this formula and put them higher, and DFT didn't calculate them, so one may still be lower."]}, "run_times": {"this_property": ["r²SCAN relaxation in a fixed cell, 5 runs (16 atoms, 392 k-points, spin-polarised, 1 step): 18 to 26 s each on 16 vCPUs (AMD EPYC), summing to 1.7 min.", "r²SCAN finite-difference Γ-point phonons with their ground state, 3 runs (16 atoms, 392 k-points, spin-polarised): 18 to 20 min each on 16 vCPUs (AMD EPYC), summing to 57 min.", "Together these used 16 vCPU-hours."]}}